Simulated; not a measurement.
{"formula": "Rb2NpI2Cl4", "space_group": "I4/mmm", "property": "orbital make-up of the electronic states", "method": {"name": "r²SCAN+U (U = 1 eV on Np), with Löwdin's projections of the states", "program": "dft", "known_error": "We haven't tested it with a U on an f shell, and without a U another choice of orbitals often changes a share by 10 to 60% of itself, and typically moves a centre by 0.1 eV, or by 0.3 for an early metal's d and 0.7 for a metal's p."}, "notes": ["The DFT code projects the states on free atoms' orbitals, made orthogonal by Löwdin's method, and our own script averages over energy, so counts and shares are approximate.", "A shell's centre is the mean energy of the middle 80% of its filled states, over all its element's atoms, and its marks are the means around their 10% and 90% points. Its count includes its share of the bonds, so a formally empty shell has one too.", "Energies are from the valence-band top, and states are counted down to −12 eV, or −17 for Rb 4p, Np 6d, I 5p and Cl 3p. A shell may have gaps between its marks, so its centre is a mean and needn't be a level. Weight in a distant band can pull a mark far out, and the centre too.", "The U lowers the filled states of the shell that it acts on and raises the empty ones, so these figures depend on its size.", "In reality the 5f states of Np are much changed by spin–orbit coupling and by correlation, which are left out, so their figures are only a rough guide.", "The shares of the highest filled and the lowest empty state are means over any states that are degenerate with them. Those within 0.3 eV can differ, since a flatter band nearby can outweigh that state.", "The rest of the states lies in shells that aren't named, such as most elements' outer s, or in no orbital, as between the atoms. Most metals' empty p shells aren't projected on, so their neighbours' counts and shares take in part of that weight.", "The d shell of Np is wide enough to take in part of the neighbours' states, so its weight in the filled states can be too high.", "These states are calculated without spin–orbit coupling, which would split I 5p and Rb 4p.", "The remaining notes are on the crystal's structure and ground state.", "The ground state's moments on neptunium are the spins alone, without the orbital moments that spin–orbit coupling brings. The real moments on neptunium, and their order, may be quite different, or they may vanish.", "With spin–orbit coupling a gap in r²SCAN+U is usually too narrow, so it needn't be nearer the real one than the gap without.", "r²SCAN+U can choose the wrong magnetic order, or give one to a crystal that really has none."], "caution": "The crystal's structure or ground state is in some doubt; see the notes after the results.", "values": {"filled_shells": {"Rb 4p": {"electrons_per_atom": 6.0, "centre_eV": -9.64, "lower_mark_eV": -9.7, "upper_mark_eV": -9.6}, "Np 6d": {"electrons_per_atom": 2.3, "centre_eV": null, "lower_mark_eV": null, "upper_mark_eV": -1.2}, "Np 5f": {"electrons_per_atom": 3.8, "centre_eV": -0.84, "lower_mark_eV": -1.9, "upper_mark_eV": -0.1}, "I 5p": {"electrons_per_atom": 5.4, "centre_eV": -0.62, "lower_mark_eV": -1.9, "upper_mark_eV": -0.1}, "Cl 3p": {"electrons_per_atom": 5.4, "centre_eV": -1.86, "lower_mark_eV": -2.8, "upper_mark_eV": -0.8}}, "shares_within_0.3_eV_of_the_valence_band_top_percent": {"I 5p": 57, "Np 5f": 21, "Cl 3p": 20, "Np 6d": 1, "the rest": 1}, "shares_within_0.3_eV_of_the_conduction_band_bottom_percent": {"Np 5f": 83, "Cl 3p": 10, "I 5p": 5, "the rest": 2}, "shares_of_the_highest_filled_state_percent": {"I 5p": 73, "Cl 3p": 27, "the rest": 1}, "shares_of_the_lowest_empty_state_percent": {"Np 5f": 84, "I 5p": 10, "Cl 3p": 5, "the rest": 2}}, "structure": {"cell": {"a": 7.704, "c": 11.359}, "sites": [["Rb", "4d", 0, 0.5, 0.25], ["Np", "2a", 0, 0, 0], ["I", "4e", 0, 0, 0.2662], ["Cl", "8h", 0.238, 0.238, 0]], "relaxed_in": "r²SCAN+U (U = 1 eV on Np)", "starting_structure": "a calculated one from the Alexandria database"}, "ground_state": {"method": "r²SCAN+U", "program": "dft", "energy_above_hull_meV_per_atom": 51, "magnetic_order": "antiferromagnetic"}, "notes_on_the_results": {"notes": ["Part of Np 6d lies far down, among the s bands, which pull its lower mark down to −13.8 eV, and can pull its centre too, which comes out at −3.92 eV, so neither is given as a value.", "The highest energy at which Rb 4p holds most of the states is −9.53 eV, and the next band begins 6.30 eV above that.", "The remaining notes are on the crystal's structure and ground state.", "The spins lie 7.7 Å or more apart and hardly couple, so they would be paramagnetic at all but the lowest temperatures.", "The electrons with a U may settle in several states, and this is the lowest that a search found in this cell."]}, "run_times": {"this_property": ["r²SCAN+U single point with density of states (18 atoms, 48 k-points, 320-point k-mesh for the density of states, spin-polarised): 70 s on 16 vCPUs (Intel Xeon)."]}}